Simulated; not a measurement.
{"formula": "Na3Mn2SbO6", "space_group": "C2/m", "property": "lattice thermal conductivity", "of": {"temperature_K": 300}, "method": {"name": "the phonons' Boltzmann equation with three-phonon, four-phonon and isotope scattering but none by spins, and wave-like tunnelling between branches, on forces from r²SCAN+U", "program": "The DFT code, phono3py 4.13 and FourPhonon 1.3, with our own scripts for the force constants", "known_error": "In our test of r²SCAN near 300 K on 44 crystals that are bonded in three dimensions, it lay typically 13% above single crystals' measured values and 50% above polycrystals', and one in ten was off by a factor of 2. None of those was a metal or a magnet, or held hydrogen."}, "notes": ["The conductivity is a mean over directions, for the perfect lattice as it is at 0 K, whether or not that survives to this temperature.", "The force constants were fitted to the forces in 118 randomly displaced supercells, with Born charges found by perturbation theory with PBEsol+U, on the crystal as relaxed in that, with a U of 3.9 eV on Mn.", "The forces are those of the antiferromagnetic state that was calculated, at 0 K. Heat that the spins carry is left out, and so is their scattering of phonons. That scattering would lower the lattice's part, above all where the spins are disordered. In our test at 300 K, MnF₂, MnO and MnTe, and NiO and Fe₂O₃ with a U, came out at 0.7 to 1.4 times their measured conductivities, but Cr₂O₃ at 3.4 times.", "The strongest bonds set the cubic forces' share, which says little of a loosely held atom.", "The carriers' medians are weighted by the heat that each mode carries, and that of the free path needn't be the product of the other two. These medians follow whichever modes still carry the heat, so more scattering can raise them.", "Branches are counted from the lowest at each wavevector.", "The phonons' mesh has 810 wavevectors, and a listed mode's share of the heat is that of all its equivalent wavevectors together. The modes nearest Γ also stand for the longer waves that the mesh misses, so their shares, and those of the lowest frequencies, depend on the mesh.", "Tunnelling between branches is in the conductivity, and is left out of the shares of the heat and of the medians.", "An element's sites are numbered in the order in which the structure lists them.", "The heat capacity and the diffusivity too are the vibrations' alone.", "Wavevectors q are in the reciprocal axes of the conventional cell.", "The values leave out spin–orbit coupling.", "The remaining notes are on the crystal's structure and ground state.", "In our tests on oxides of divalent Mn or Ni, the gap in r²SCAN with a U was mostly too narrow, by up to 1.8 eV.", "r²SCAN+U can choose the wrong magnetic order, or give one to a crystal that really has none."], "values": {"conductivity_W_per_m_K": 5.5, "conductivity_by_axis_W_per_m_K": {"a": 6.2, "b": 5.9, "c": 4.5}, "principal_conductivities_W_per_m_K": [4.4, 5.9, 6.3], "isotopically_pure_conductivity_W_per_m_K": 5.5, "conductivity_in_100_nm_grains_W_per_m_K": 3.8, "conductivity_by_axis_within_one_100_nm_grain_W_per_m_K": {"a": 4.4, "b": 4.1, "c": 3.1}, "frequency_below_which_heat_is_carried_in_100_nm_grains_cm-1": {"50%": 90, "90%": 226}, "percent_of_heat_by_the_lowest_three_branches_in_100_nm_grains": 71, "lattice_thermal_diffusivity_mm2_per_s": 1.9, "isochoric_heat_capacity_MJ_per_m3_K": 2.9, "heat_carriers": {"median_free_path_nm": 32, "median_speed_km_per_s": 3.5, "median_lifetime_ps": 8.9, "percent_of_heat_capacity_that_carries_half_the_heat": 0.7}, "frequency_below_which_heat_is_carried_cm-1": {"50%": 70, "90%": 197}, "percent_of_heat_by_frequency_cm-1": {"0 to 50": 30, "50 to 100": 40, "100 to 150": 14, "150 to 200": 7, "200 to 250": 4, "250 to 300": 1, "over 300": 4}, "percent_of_heat_by_branch": {"1": 17, "2": 37, "3": 26, "4": 2, "5": 1, "6": 1, "7 to 36": 15}, "modes_that_carry_the_most_heat": [{"branch": 3, "at": "q = (1/9, 0, 0)", "equivalent_wavevectors": 2, "frequency_cm-1": 47, "speed_km_per_s": 6.6, "lifetime_ps": 35, "percent_of_heat": 3.8}, {"branch": 3, "at": "q = (0, 1/5, 0)", "equivalent_wavevectors": 2, "frequency_cm-1": 47, "speed_km_per_s": 6.7, "lifetime_ps": 27, "percent_of_heat": 3.2}, {"branch": 3, "at": "q = (1/9, 1/5, −1/9)", "equivalent_wavevectors": 4, "frequency_cm-1": 68, "speed_km_per_s": 6.3, "lifetime_ps": 17, "percent_of_heat": 2.9}, {"branch": 2, "at": "q = (1/9, 1/5, 0)", "equivalent_wavevectors": 4, "frequency_cm-1": 38, "speed_km_per_s": 3.7, "lifetime_ps": 44, "percent_of_heat": 2.7}, {"branch": 2, "at": "q = (0, 1/5, 1/9)", "equivalent_wavevectors": 4, "frequency_cm-1": 39, "speed_km_per_s": 3.9, "lifetime_ps": 40, "percent_of_heat": 2.6}, {"branch": 3, "at": "q = (0, 0, 1/9)", "equivalent_wavevectors": 2, "frequency_cm-1": 41, "speed_km_per_s": 5.8, "lifetime_ps": 30, "percent_of_heat": 2.5}, {"branch": 2, "at": "q = (0, 1/5, 0)", "equivalent_wavevectors": 2, "frequency_cm-1": 26, "speed_km_per_s": 3.8, "lifetime_ps": 64, "percent_of_heat": 2.4}, {"branch": 1, "at": "q = (1/9, 0, −1/9)", "equivalent_wavevectors": 2, "frequency_cm-1": 30, "speed_km_per_s": 3.6, "lifetime_ps": 64, "percent_of_heat": 2.1}], "heat_capacity_weighted_anharmonic_linewidth_percent_of_frequency": 2.6, "cubic_forces_at_classical_thermal_displacements_percent_of_harmonic": 18, "four_phonon_percent_of_heat_carrying_phonons_scattering": 10, "tunnelling_percent_of_conductivity": 6}, "structure": {"cell": {"a": 5.502, "b": 9.498, "c": 5.689, "beta": 109.13}, "sites": [["Na", "2a", 0, 0, 0], ["Na", "4g", 0, 0.3285, 0], ["Mn", "4h", 0, 0.1663, 0.5], ["Sb", "2d", 0, 0.5, 0.5], ["O", "4i", 0.2651, 0, 0.7063], ["O", "8j", 0.2224, 0.3471, 0.7102]], "relaxed_in": "r²SCAN+U (U = 1.7 eV on Mn)", "starting_structure": "a measured one from the Crystallography Open Database"}, "ground_state": {"method": "r²SCAN+U", "program": "dft", "energy_above_hull_meV_per_atom": 0, "magnetic_order": "antiferromagnetic"}, "notes_on_the_results": {"notes": ["The direction of the lowest principal value lies 4° from the normal to a and b.", "The conductivity would be 14% higher without four-phonon scattering, and unchanged in the relaxation-time approximation.", "Our own correction for the longest sound waves, which phono3py's mesh samples poorly, gives 13% of the conductivity.", "The grains' walls are taken to scatter every phonon. The conductivity in grains includes 0.35 W/(m K) of tunnelling, which was calculated again with the walls' scattering added to the modes' widths. The values by axis within one grain include tunnelling.", "Tunnelling isn't calculated again for the mean values without four-phonon scattering and with one isotope of each element, but is held at 0.34 W/(m K).", "By the fitted force constants, the lowest optical mode at Γ is 121 cm⁻¹, with 65% of its kinetic energy on Na (61% on Na1), 16% on Mn and 16% on Sb; and the lowest mode of the waves that double the cell, at q = (0, 0, 1/2), is 70 cm⁻¹, moving the atoms mostly along a, with 41% of its kinetic energy on Mn, 38% on Sb and 21% on O (13% on O2). A mode can be low because its atoms are heavy, so these shares needn't show which atom is held most loosely.", "A separate calculation of its harmonic spectrum, by frozen waves, found no imaginary mode at its own wavevectors."]}, "run_times": {"this_property": ["Drawing of randomly displaced supercells: 2 s on 4 vCPUs (AMD EPYC).", "r²SCAN+U single point, 122 runs (spin-polarised): from 9 s (48 atoms, 2×2×2 k-mesh) to 66 s (60 atoms, 24 k-points) on 16 vCPUs, summing to 36 min.", "PBEsol+U single point, 2 runs (12 atoms, spin-polarised): 13 s (64 k-points) and 36 s (256 k-points) on 4 vCPUs (AMD EPYC).", "PBEsol+U relaxation (12 atoms, 64 k-points, spin-polarised, 6 steps): 21 s on 4 vCPUs (AMD EPYC).", "PBEsol+U single point with band energies (12 atoms, 256 k-points, bands at 151 k-points, spin-polarised): 20 s on 16 vCPUs (AMD EPYC).", "PBEsol+U single point with band energies (12 atoms, 256 k-points, bands at 16 k-points, spin-polarised): 31 s on 4 vCPUs (AMD EPYC).", "PBEsol+U DFPT permittivity and Born charges with their ground state (12 atoms, 180 k-points, further k-points of its own for the field's response, spin-polarised): 72 s on 16 vCPUs (AMD EPYC).", "phono3py and FourPhonon, phonon Boltzmann transport with three-phonon scattering and randomly sampled four-phonon processes, after a fit of force constants to given forces (12 atoms, 810 three-phonon q-points): 7.8 min on 16 vCPUs (AMD EPYC).", "Together these used 12 vCPU-hours."]}}